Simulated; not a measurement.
{"formula": "CsMn2PuCl8", "space_group": "R-3", "property": "relaxed structure and formation energy", "method": {"name": "r²SCAN+U+rVV10 (U = 1.7 eV on Mn)", "program": "dft", "known_error": "On oxides and halides with a U in our tests, it missed measured formation enthalpies by 0.03 eV per atom and volumes by 2% on average."}, "notes": ["A learned potential took the relaxation's first steps, and DFT finished it. No distortion of lower symmetry was looked for, except any that an order of spins or orbitals brings, so the crystal may be unstable against one.", "The values with spin–orbit coupling rest on a further run, with no atom moved and the spins started along c. All the others leave it out. With Pa to Cm we haven't tested the coupling's effect on the formation energy against measurement, and it can differ much between functionals and between programs.", "The hull is built from a list of measured and predicted phases of these elements, in the same method. Most of those were relaxed by a learned potential and then loosely by DFT, which in a few left the potential's cell as it was.", "The energies of the metals with a U, and of O₂, F₂ and Cl₂, each have a shift that is fitted to measured formation enthalpies.", "The density takes Pu's mass number as 244.", "A label such as Cl1 counts that element's sites, in the structure's order.", "Our list of phases has no other structure of this formula, so none was compared.", "A partly filled 5f shell has several states in r²SCAN, and a calculation can end in one that is up to 0.1 eV per atom above the lowest, with another gap and another ranking of the magnetic orders.", "The moments on plutonium are the spins alone, without the orbital moment, which opposes the spin and is usually as large or larger. The real moments on plutonium, and their order, may be quite different, or they may vanish. With five 5f electrons plutonium's real moment is about 1 μB at most, and with six it is zero, so a larger spin here doesn't mean a larger real moment.", "Plutonium has no stable isotope, so this crystal is radioactive.", "Its gap is called direct or indirect in the zone of the magnetic cell, which is twice as large as the crystal's primitive cell and folds its bands. r²SCAN puts the filled 5f levels of plutonium too high and the empty ones too low, so the real gap may be much wider than r²SCAN's, as it was by 1.5 to 2 eV in our tests of three dioxides.", "With spin–orbit coupling a gap in r²SCAN+U+rVV10 is usually too narrow, so it needn't be nearer the real one than the gap without.", "r²SCAN+U+rVV10 can choose the wrong magnetic order, or give one to a crystal that really has none."], "caution": "Some of these results are doubtful; see the notes after them.", "values": {"formation_energy_eV_per_atom": -1.95, "energy_above_hull_meV_per_atom": 94, "band_gap_eV": 1.15, "gap_is_direct": true, "least_direct_gap_eV": 1.15, "density_g_per_cm3": 3.72, "volume_Å3_per_atom": 28.67, "magnetic_order": "antiferromagnetic", "kind_of_order_is_decided_in_this_method": true, "net_moment_μB_per_formula_unit": 0.0, "formation_energy_with_spin_orbit_eV_per_atom": -1.94, "band_gap_with_spin_orbit_eV": 0.98, "dimensions_of_bonding": 3, "is_polar": false, "nearest_neighbours_Å": {"Mn–Cl": 2.29, "Pu–Cl": 2.73, "Cs–Cl": 3.72}, "neighbours": {"Cs": "12 Cl (6 at 3.72 and 6 at 3.77 Å) [CsCl₁₂ cuboctahedron]", "Mn": "4 Cl (1 at 2.29 and 3 at 2.40 Å) [MnCl₄ tetrahedron]", "Pu": "6 Cl at 2.73 Å [PuCl₆ octahedron]", "Cl1": "1 Mn at 2.29 Å and 3 Cs at 3.77 Å", "Cl2": "1 Mn at 2.40 Å, 1 Pu at 2.73 Å and 1 Cs at 3.72 Å"}, "lowest_mixture_of_other_formulas": [{"formula": "CsMn4Cl9", "space_group": "I4_1/a", "share_of_atoms": 0.389, "formation_energy_eV_per_atom": -1.759, "structure_is_from": "the Materials Project"}, {"formula": "PuCl3", "space_group": "P6_3/m", "share_of_atoms": 0.333, "formation_energy_eV_per_atom": -2.43, "structure_is_from": "the Materials Project"}, {"formula": "CsMnCl3", "space_group": "R-3m", "share_of_atoms": 0.278, "formation_energy_eV_per_atom": -1.982, "structure_is_from": "the Materials Project"}], "energy_above_that_mixture_meV_per_atom": 94}, "structure": {"cell": {"a": 6.526, "c": 27.981}, "sites": [["Cs", "3a", 0, 0, 0], ["Mn", "6c", 0, 0, 0.2537], ["Pu", "3b", 0, 0, 0.5], ["Cl", "6c", 0, 0, 0.3353], ["Cl", "18f", -0.0175, 0.3334, 0.2226]], "relaxed_in": "r²SCAN+U+rVV10 (U = 1.7 eV on Mn)", "before_relaxation": {"source": "a calculated one from the Alexandria database", "space_group": "R-3", "cell": {"a": 6.643, "c": 30.832}, "sites": [["Cs", "3a", 0, 0, 0], ["Mn", "6c", 0, 0, 0.2464], ["Pu", "3b", 0, 0, 0.5], ["Cl", "6c", 0, 0, 0.32], ["Cl", "18f", 0.0025, 0.3391, 0.2205]]}}, "notes_on_the_results": {"notes": ["The crystal's relaxation moved far from the starting structure.", "Through its 4 Cl, Mn shares corners with 3 Pu. Through its 6 Cl, Pu shares corners with 6 Mn. That count leaves out Cs.", "The formation energy is relative to bcc Cs, Mn's fitted energy, distorted δ-Pu (not its usual form, antiferromagnetic in r²SCAN+rVV10, unlike the real metal) and Cl₂'s fitted energy.", "In its magnetic order, a distortion strains the crystal by up to 0.3% and shifts atoms by up to 0.01 Å, which is averaged out in the structure that is given. Before that averaging, Pu has 6 Cl (4 at 2.72 and 2 at 2.75 Å).", "Occupations of the d shells' natural orbitals, out of 1 for each spin, with U = 1.7 eV on Mn: Mn, majority 1.00 × 2, 0.99 × 3 and minority 0.08, 0.07 × 2, 0.03 × 2."]}, "run_times": {"relaxation_and_ground_state": ["The learned potential PET-OMat, first guess at the structure, which DFT may not use (12 atoms): 9 s on 4 vCPUs (Intel Xeon).", "r²SCAN+U+rVV10 single point (12 atoms, 32 k-points, spin-polarised): 2.6 min on 4 vCPUs (Intel Xeon).", "r²SCAN+U+rVV10 single point, 23 runs (spin-polarised): from 17 s (12 atoms, 64 k-points, light settings) to 9.2 min (24 atoms, 100 k-points) on 16 vCPUs (Intel Xeon), summing to 31 min.", "r²SCAN+U+rVV10 relaxation, 4 runs (spin-polarised): from 77 s (12 atoms, 64 k-points, 2 steps) to 9.2 min (24 atoms, 18 k-points, 7 steps) on 16 vCPUs (Intel Xeon), summing to 23 min.", "r²SCAN+U+rVV10 single point with band energies, 3 runs (24 atoms, spin-polarised): from 1.9 min (12 k-points, bands at 13 k-points) to 5.4 min (100 k-points, bands at 64 k-points) on 16 vCPUs (Intel Xeon), summing to 12 min.", "r²SCAN+U+rVV10+SOC single point with band energies (24 atoms, 12 k-points, bands at 13 k-points): 14 min on 16 vCPUs (Intel Xeon).", "r²SCAN+U+rVV10+SOC single point with band energies (24 atoms, 12 k-points, with a search for the band edges over many further k-points): 29 min on 32 vCPUs (Intel Xeon).", "Together these used 37 vCPU-hours."]}}